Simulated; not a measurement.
{"property": "migration barrier of a dopant or an impurity", "host": "HfO2", "host_structure": "polar orthorhombic", "guest": "H", "defect": "interstitial H", "charge": -1, "unpaired_electrons": 0, "choice_of_charge": "A rough first look in r²SCAN tried the charges +1 and −1. This one was taken as the lowest of those over part of the gap. It needn't be the stable one at a given Fermi level.", "definition": "The highest point of the lowest path that was found on which the guest can travel without end in at least one direction, counted from the defect's lowest form (a form is a relaxed local minimum), at a fixed charge and spin. As for diffusion in equilibrium, the path needn't pass through that form, though a guest that starts there has to get out of it first. The guest may take a host atom's site while that atom stays beside it (within 3.3 Å for the lowest form, unless the path has a lower one, and about 4.7 Å on the way, or 0.3 Å more in the larger cell). It leaves out the energy to form the defect, and any trapping at others.", "method": "Plane-wave PAW DFT in our DFT code, on the host's r²SCAN lattice, with the supercell fixed and all atoms free. Forms were relaxed from many starts and joined by climbing-image elastic bands, in r²SCAN at 420 eV, in 96 sites with one mean-value k-point. The search then went on from its low forms and hops in 288 sites with the Γ point. In all it took 86 relaxations and 47 bands in r²SCAN. r²SCAN's barrier is from single points on the deciding structures, at 520 eV with one mean-value k-point. HSE06's adds to each of those the change from r²SCAN to HSE06 in the 96-site cell, where both relaxed the forms and the bands. HSE06 had no search of its own. The barrier has no spin polarisation. Single points at 420 eV, with the searches' k-points, then tested the lowest form and the highest saddle against r²SCAN's triplet and, if that lay under 2.5 eV above, against a start with opposite spins. Warnings about magnetism can come from those. A charged cell has a uniform background, and no correction, which would nearly cancel in a barrier. There is no zero-point, thermal, spin–orbit or added dispersion term.", "known_errors": "Against measured barriers of interstitials, r²SCAN missed 13 in covalent semiconductors, mostly silicon, by 0.11 eV on average (at worst 0.75 too low); 5 of H, Li and He in TiO₂, SnO₂ and In₂O₃ by 0.42 eV on average (at worst 1.15 too low); and 10 loosely measured ones, most in nitrides, by 0.43 eV on average (at worst 1.15 too low). HSE06 did about as well. None was of a halogen or in HfO₂, ZrO₂ or Al₂O₃, and a measured barrier can include trapping or be along a harder direction. The search can miss a lower form or path. A second one, with other random starts and twice the effort, moved 3 of 97 barriers by over 0.1 eV. VASP, on the same structures, came within 0.02 eV of 18 r²SCAN barriers of closed-shell defects in hosts with a gap, on average, and 0.11 at worst.", "migration_barrier_eV": {"r2SCAN": 0.77, "HSE06": 0.82}, "r2SCAN_barrier_is_for_travel": "along [1 0 0]", "directions": {"about": "These are r²SCAN's as relaxed, and those by extent count from form A. Directions and planes are in the conventional cell, and stand for their equivalents, which together may span more dimensions than one path does. All but the lowest had a lighter search, and so are upper bounds.", "r2SCAN_barriers_by_extent_of_travel_eV": {"along [1 0 0]": 0.77, "within the (0 1 0) plane": 1.84, "in all three dimensions": 1.97}}, "path": {"about": "Structures and energies here are r²SCAN's as relaxed, before the final single points, and energies count from form A. A letter stands for all of a form's copies by symmetry, and a hop may be taken either way. Up to five of the lowest forms are listed, with those on the path. Other atoms than those named may lie well off their sites.", "forms": {"A": {"r2SCAN_energy_eV": 0.0, "is": "H between the sites. Nearest to the guest are 2 Hf at 1.94 to 2.00 Å and 5 O at 2.11 to 2.34 Å."}, "B": {"r2SCAN_energy_eV": 0.36, "is": "H between the sites. Nearest to the guest are 2 Hf at 1.97 to 1.99 Å and 4 O at 2.19 to 2.31 Å."}}, "hops": [{"hop": 1, "between": ["B", "A"], "largest_moves": "H by 2.3 Å and O by 1.0 Å", "r2SCAN_energies_along_it_eV": [0.36, 0.48, 0.68, 0.77, 0.55, 0.1, 0.0], "is_the_highest": true}, {"hop": 2, "between": ["A", "B"], "largest_moves": "H by 1.3 Å and O by 1.1 Å", "r2SCAN_energies_along_it_eV": [0.0, 0.09, 0.22, 0.41, 0.36]}], "a_sequence_of_hops_that_repeats": [1, 2], "at_the_highest_saddle": "Nearest to the guest are 3 Hf at 1.95 to 2.10 Å, 3 O at 2.08 to 2.17 Å and 1 O at 2.38 Å."}, "r2SCAN_as_relaxed_by_sites_in_the_supercell_eV": {"96": 0.83, "288": 0.77, "96, for the larger cell's form and saddle": 0.82}, "structures": {"about": "The cells are the host's r²SCAN ones. The atoms are those within 4.5 Å of the guest, in Å from it, as r²SCAN relaxed them. The saddle needn't lie beside the lowest form.", "space_group": "Pca2_1 (29)", "conventional_cell_ang": [[5.246, 0.0, 0.0], [0.0, 5.03, 0.0], [0.0, 0.0, 5.059]], "supercell_ang": [[10.493, 0.0, 10.118], [10.493, 0.0, -10.118], [0.0, 15.091, -10.118]], "lowest_form": ["H 0.00 0.00 0.00", "Hf -0.18 -0.18 1.92", "Hf 1.95 -0.13 -0.44", "O 0.56 1.18 -1.66", "O 0.96 -1.75 0.81", "O 1.62 0.81 1.39", "O -1.81 -1.19 0.75", "O -1.06 1.59 1.35", "O 1.00 -1.47 -1.78", "Hf -0.53 -2.45 -0.51", "Hf -0.52 2.51 -0.51", "O -1.58 -1.09 -1.80", "O -2.23 1.51 -1.22", "Hf -0.18 -0.14 -3.12", "Hf -3.16 -0.17 -0.52", "O 2.98 1.52 -1.14", "O 0.87 3.49 0.75", "O 3.49 -1.11 0.73", "O 1.04 -1.52 3.28", "O -1.59 -1.12 3.26", "O -1.07 -3.51 1.31", "O 0.33 0.84 3.83", "O -3.68 0.84 1.31", "Hf 2.46 -2.52 2.03", "Hf 2.45 2.55 2.04", "O 1.08 3.64 -1.77", "O 3.65 -1.14 -1.81", "O -1.11 1.51 -3.84", "Hf -2.83 -2.52 2.03", "Hf -2.82 2.54 2.02", "O 1.57 0.83 -3.92", "O -2.28 -3.48 -1.23", "O 0.34 -4.17 -1.21", "O -1.76 3.92 0.75", "Hf 2.33 2.43 -2.94"], "highest_saddle": ["H 0.00 0.00 0.00", "Hf 1.35 1.02 -0.98", "Hf -0.78 0.95 1.64", "O -0.22 -0.16 -2.06", "Hf -1.10 -1.57 -0.85", "O 1.15 0.21 1.78", "O -1.72 -0.77 1.07", "O 0.24 2.35 0.32", "O 0.27 -2.59 0.40", "O 2.28 -0.70 -1.54", "Hf 1.83 -1.69 1.74", "O -2.40 1.96 0.31", "O 0.37 2.35 -2.23", "O -2.88 -0.67 -1.58", "O 2.82 1.93 0.28", "O 0.43 -2.72 -2.14", "Hf -1.20 3.33 -0.94", "O -0.47 0.08 3.67", "O -2.22 1.95 -2.23", "O 3.54 -0.73 0.95", "O 0.33 2.45 2.87", "Hf -0.84 1.01 -3.58", "O -2.39 -3.06 0.35", "O 0.36 -2.66 2.92", "Hf -3.81 1.01 -0.93", "Hf 1.78 3.30 1.59", "O -2.25 1.94 2.84", "Hf 1.71 -1.64 -3.41", "Hf -3.49 -1.72 1.64", "O 2.99 1.97 -2.24", "O 2.86 -3.08 0.37", "O -2.19 -3.01 -2.17", "Hf 1.40 0.93 4.03", "Hf 1.47 -4.03 -0.89", "Hf -0.84 -4.01 1.62", "O 0.93 0.01 -4.31", "O -4.32 0.00 0.91", "O 2.31 -0.86 3.70", "Hf 4.06 -1.70 -0.90"]}, "warnings_in_any_run_including_those_set_aside": {"cutoff_below_recommended": "The cutoff of 420 eV is below the recommended 500 eV.", "changed_orbitals": "An atom's p, d or f electrons moved to other orbitals or atoms between two SCF runs.", "neb_end_point": "The last end point is at least 0.073 eV higher than another geometry on the same side of the energy maximum, so the barrier from this end point is underestimated."}, "run_times": ["a first look at one charge, with several r²SCAN relaxations side by side, in our DFT code (97 atoms): 419 s on 16 vCPUs (AMD EPYC).", "a stretch of the search, which is many r²SCAN relaxations and elastic bands, in our DFT code, 3 runs (97 to 289 atoms): 3,283 to 6,453 s each on 16 vCPUs (AMD EPYC).", "r²SCAN single point, in our DFT code, 2 runs (97 atoms): 29 to 36 s each on 16 vCPUs (AMD EPYC).", "r²SCAN single point, at the higher cutoff and on the finer mesh, in our DFT code, 2 runs (289 atoms): 181 to 195 s each on 16 vCPUs (AMD EPYC).", "relaxations in r²SCAN and then in HSE06, in our DFT code (97 atoms): 142 s on 16 vCPUs (AMD EPYC).", "elastic bands in r²SCAN and then in HSE06, with their ends' relaxations, in our DFT code (97 atoms): 507 s on 16 vCPUs (AMD EPYC).", "HSE06 single point, in our DFT code (97 atoms): 94 s on 16 vCPUs (AMD EPYC).", "r²SCAN single points that test a closed shell against spin-polarised states, in our DFT code, 3 runs (97 to 289 atoms): 86 to 433 s each on 16 vCPUs (AMD EPYC)."]}